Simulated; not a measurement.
{"formula": "Pb2As2O5", "space_group": "P2_1/c", "property": "electric field gradients and quadrupole couplings", "method": {"name": "r²SCAN", "program": "dft", "known_error": "In our tests on 74 crystals, 83 quadrupole couplings of various elements lay typically 10% from the measured ones, and within 25% four times in five, though small ones can be far off."}, "notes": ["The gradients are for atoms at rest. Vzz is the tensor's principal value of largest size. A coupling is the size of eQVzz/h, for the isotope's tabulated quadrupole moment Q (Stone, IAEA, INDC(NDS)-0833, 2021). A site's number counts its element's sites in the structure's order.", "Spin–orbit coupling is left out, which can move the gradients at and beside Pb. In our tests it moved some heavy elements' by next to nothing, and Bi's in Bi₂Se₃ by over half.", "We haven't compared a gradient at Pb1 and Pb2 with measurement, so the known error doesn't cover it.", "The remaining notes are on the crystal's structure and ground state.", "The gap in r²SCAN is typically 20 to 30% too narrow, by our tests.", "With spin–orbit coupling a gap in r²SCAN is usually too narrow, so it needn't be nearer the real one than the gap without."], "caution": "The crystal's structure or ground state is in some doubt; see the notes after the results.", "structure": {"cell": {"a": 8.614, "b": 5.729, "c": 13.716, "beta": 109.21}, "sites": [["Pb", "4e", 0.1424, 0.1583, 0.1192], ["Pb", "4e", 0.3476, 0.6591, 0.2979], ["As", "4e", 0.1164, 0.127, 0.3699], ["As", "4e", 0.3858, 0.6296, 0.0638], ["O", "4e", 0.0707, 0.0002, 0.6989], ["O", "4e", 0.1802, 0.61, 0.9665], ["O", "4e", 0.2364, 0.0466, 0.2922], ["O", "4e", 0.3452, 0.6658, 0.647], ["O", "4e", 0.379, 0.1201, 0.6384]], "relaxed_in": "r²SCAN", "starting_structure": "a measured one from the Crystallography Open Database"}, "values": {"sites": {"Pb1": {"Vzz_1e21_V_per_m2": -18.4, "asymmetry": 0.26}, "Pb2": {"Vzz_1e21_V_per_m2": -30.6, "asymmetry": 0.27}, "As1": {"Vzz_1e21_V_per_m2": -27.3, "asymmetry": 0.48, "Vzz_axis": "at 51° to its shortest bond (to O)", "isotope": "75As", "quadrupole_coupling_size_MHz": 205, "highest_NQR_line_MHz": 107}, "As2": {"Vzz_1e21_V_per_m2": -27.1, "asymmetry": 0.31, "Vzz_axis": "at 55° to its shortest bond (to O)", "isotope": "75As", "quadrupole_coupling_size_MHz": 204, "highest_NQR_line_MHz": 104}, "O1": {"Vzz_1e21_V_per_m2": 9.54, "asymmetry": 0.48, "isotope": "17O", "quadrupole_coupling_size_MHz": 5.91, "highest_NQR_line_MHz": 1.7}, "O2": {"Vzz_1e21_V_per_m2": 10.5, "asymmetry": 0.77, "isotope": "17O", "quadrupole_coupling_size_MHz": 6.49, "highest_NQR_line_MHz": 1.79}, "O3": {"Vzz_1e21_V_per_m2": 8.47, "asymmetry": 0.75, "isotope": "17O", "quadrupole_coupling_size_MHz": 5.24, "highest_NQR_line_MHz": 1.45}, "O4": {"Vzz_1e21_V_per_m2": 8.59, "asymmetry": 0.64, "isotope": "17O", "quadrupole_coupling_size_MHz": 5.32, "highest_NQR_line_MHz": 1.49}, "O5": {"Vzz_1e21_V_per_m2": 9.23, "asymmetry": 0.38, "isotope": "17O", "quadrupole_coupling_size_MHz": 5.71, "highest_NQR_line_MHz": 1.67}}}, "ground_state": {"method": "r²SCAN", "program": "dft", "energy_above_hull_meV_per_atom": 0, "magnetic_order": "none"}, "notes_on_the_results": {"notes": ["By Löwdin's projections, As1's p orbital along the axis of Vzz holds 1.02 electrons, and the two across it 0.60 each on average; As2's p orbital along the axis of Vzz holds 1.02 electrons, and the two across it 0.60 each on average. These counts move charge from anions to cations, so they compare only between sites with like neighbours, and to about 0.03 electron. In our tests such counts followed large changes of a gradient, but not always those of about 10%.", "The remaining notes are on the crystal's structure and ground state.", "The ground state's band edges weren't searched for again with spin–orbit coupling, so its gap with that may be too wide."]}, "run_times": {"this_property": ["r²SCAN single point with electric field gradients (36 atoms, 60 k-points): 24 s on 16 vCPUs (AMD EPYC).", "r²SCAN single point (36 atoms, 60 k-points): 39 s on 16 vCPUs (AMD EPYC).", "Together these used 17 vCPU-minutes."]}}